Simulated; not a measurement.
{"formula": "RbFeTc2O8", "space_group": "P-3m1", "property": "band gap", "method": {"name": "HSE06, without phonons or spin–orbit coupling", "program": "dft", "known_error": "In our tests HSE06 and r²SCAN disagreed on which magnets are half-metals, as on Co₂MnSi and Co₂FeSi, and we have no test of one spin's gap against measurement."}, "notes": ["HSE06 exaggerates a metal's splitting of the spins, and can make a half-metal of one that really has no such gap, or no moments.", "The calculation keeps the crystal's symmetry, so it could miss a gap that needs orbitals or charges to order, or atoms to pair.", "Spin–orbit coupling, which is left out, can open a gap in a partly filled 4d or 5d shell.", "An atomic sphere holds only a third to three quarters of a 4d or 5d ion's spin.", "The remaining notes are on the crystal's structure and ground state.", "r²SCAN+U can choose the wrong magnetic order, or give one to a crystal that really has none."], "caution": "The crystal's structure or ground state is in some doubt; see the notes after the results.", "values": {"band_gap_eV": 0.0, "gap_of_one_spin_eV": 4.21, "sizes_of_the_largest_moments_within_atomic_spheres_μB": {"Fe": 3.56, "Tc": 0.22}}, "structure": {"cell": {"a": 5.748, "c": 7.368}, "sites": [["Rb", "1a", 0, 0, 0], ["Fe", "1b", 0, 0, 0.5], ["Tc", "2d", "1/3", "2/3", 0.2607], ["O", "2d", "1/3", "2/3", 0.0272], ["O", "6i", 0.1676, 0.8324, 0.3374]], "relaxed_in": "r²SCAN+U (U = 2.5 eV on Fe)", "starting_structure": "a calculated one from the Alexandria database"}, "ground_state": {"method": "r²SCAN+U", "program": "dft", "energy_above_hull_meV_per_atom": 94, "band_gap_eV": 0.0, "magnetic_order": "ferromagnetic", "kind_of_order_is_decided_in_this_method": false}, "notes_on_the_results": {"notes": ["The bands touch, cross or nearly do, so any gap is under 0.05 eV.", "The band edges aren't followed once the gap has closed, so how far the bands overlap or have crossed is unknown.", "It is a half-metal in HSE06: the majority spin has a gap of 4.21 eV, with the Fermi level about 3.3 eV above the gap's lower edge.", "In r²SCAN+U it is a half-metal too.", "The remaining notes are on the crystal's structure and ground state.", "The magnetic order is undecided, since the lowest states are too close to rank with confidence.", "The crystal comes out as a metal with its U, which suits insulators: a U favours moments, and an order of charges or orbitals that would open a gap can be missed."]}, "run_times": {"this_property": ["HSE06 single point with band energies, 2 runs (12 atoms, 75 k-points, bands at 10 k-points, spin-polarised): 2.0 to 3.9 min each on 16 vCPUs (Intel Xeon).", "PBEsol+U single point, 4 runs (12 atoms, 18 k-points, spin-polarised): 12 to 53 s each on 4 vCPUs (Intel Xeon), summing to 2.0 min.", "PBEsol+U search for the lowest filling of the orbitals (12 atoms, 18 k-points, spin-polarised, light settings): 4.3 min on 4 vCPUs (Intel Xeon).", "Together these used 2.0 vCPU-hours."]}}